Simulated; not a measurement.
{"material": "amorphous Sb₃₃Ge₃₂S₃₅", "nominal_atomic_percent": {"Ge": 32.0, "S": 35.0, "Sb": 33.0}, "how_its_cells_were_made": "A learned potential (a NEP) cooled 6 melts of about 100 atoms (starting temperature 1200 K) at 0.7 K/ps, under 0.3 GPa, and another, PET-MAD, annealed them. VASP, in r²SCAN+rVV10 without spin, then relaxed each glass's atoms and volume at 0 K. The melts were cooled under a load, which was chosen to bring six trial glasses near their measured densities. So fast a quench leaves more disorder than a real glass has, and the composition may really crystallise or unmix.", "cell": "Number 2 of 6. One cell's values scatter about the glass's.", "atoms_in_the_cell": {"Ge": 33, "S": 36, "Sb": 34}, "structure": {"method": "A learned potential's quench, last relaxed in r²SCAN+rVV10 by our DFT code.", "cubic_cell_side_angstrom": 14.034, "positions_angstrom": {"Ge": [[0.1, 9.35, 12.51], [6.78, 0.97, 1.24], [5.31, 6.84, 10.16], [5.68, 5.63, 12.34], [6.97, 8.76, 3.06], [12.22, 2.92, 12.81], [0.89, 1.07, 0.51], [5.63, 6.65, 0.54], [2.16, 9.15, 4.37], [9.85, 1.28, 4.8], [10.27, 5.74, 13.08], [5.98, 12.72, 12.12], [4.31, 6.35, 4.03], [0.32, 8.8, 0.97], [8.98, 9.2, 13.51], [12.8, 2.65, 9.57], [3.47, 6.73, 1.74], [4.4, 2.2, 11.52], [6.18, 1.02, 12.87], [7.15, 12.53, 5.76], [0.5, 7.38, 4.39], [2.9, 12.59, 1.24], [9.66, 0.68, 13.69], [6.69, 8.91, 0.54], [8.85, 9.69, 5.73], [1.93, 6.38, 11.18], [11.31, 8.41, 10.81], [0.61, 4.15, 10.3], [8.51, 10.86, 9.86], [3.21, 10.18, 12.05], [12.89, 8.47, 8.87], [10.02, 4.28, 6.55], [8.3, 1.63, 11.82]], "S": [[3.05, 0.47, 14.01], [12.8, 8.8, 5.02], [10.67, 11.3, 9.28], [3.33, 4.55, 4.92], [6.81, 9.39, 6.55], [0.38, 3.11, 12.42], [0.2, 13.48, 8.04], [1.22, 11.3, 12.3], [11.04, 3.1, 10.92], [8.51, 3.42, 7.94], [5.92, 2.88, 9.91], [3.89, 8.1, 5.42], [8.88, 1.84, 1.43], [3.31, 6.46, 9.28], [5.76, 9.05, 10.47], [11.97, 6.42, 11.76], [13.14, 10.6, 1.58], [0.63, 8.33, 10.38], [11.95, 0.84, 13.57], [12.66, 13.42, 5.04], [9.65, 7.22, 0.57], [12.7, 6.4, 7.89], [9.35, 11.85, 5.93], [9.51, 3.5, 4.49], [4.7, 1.42, 6.6], [7.64, 0.57, 4.66], [11.99, 10.0, 12.24], [3.9, 13.1, 3.28], [2.95, 8.01, 12.64], [3.97, 4.21, 12.66], [8.09, 11.86, 11.89], [10.0, 8.48, 7.23], [10.31, 12.43, 2.78], [11.33, 4.21, 0.35], [6.56, 6.2, 8.4], [9.17, 9.12, 3.6]], "Sb": [[1.89, 10.97, 6.27], [2.3, 2.22, 9.5], [11.22, 6.79, 5.93], [1.12, 5.24, 5.96], [12.4, 2.8, 6.96], [1.48, 5.18, 0.85], [7.15, 12.83, 8.54], [13.29, 6.48, 2.2], [13.44, 3.85, 4.03], [5.52, 10.44, 4.71], [6.94, 6.3, 4.25], [4.62, 12.93, 9.83], [7.04, 12.38, 1.84], [7.23, 4.88, 1.77], [11.08, 13.04, 10.95], [0.18, 12.79, 2.08], [1.68, 2.8, 2.59], [9.2, 0.73, 9.48], [1.73, 13.3, 4.5], [11.2, 0.25, 6.94], [13.11, 10.46, 6.84], [9.58, 12.1, 0.44], [8.67, 8.37, 10.83], [5.21, 2.8, 2.41], [13.74, 0.22, 10.35], [5.05, 11.12, 0.01], [11.7, 0.38, 2.98], [6.25, 2.67, 5.16], [3.81, 10.18, 9.44], [4.42, 3.5, 8.05], [2.83, 9.31, 1.77], [8.12, 4.43, 11.87], [1.09, 1.48, 6.93], [8.76, 5.58, 9.26]]}}, "density": {"method": "The volume that VASP's r²SCAN+rVV10 gave after the learned potential's quench.", "known_error": "It was about 4% under the measured density in 32 chalcogenide glasses and films.", "g_per_cm3": 4.62}, "thermal_conductivity": {"method": "Calculated by the harmonic theory of Allen and Feldman, in r²SCAN+rVV10 without spin, by our plane-wave PAW DFT code. That relaxed the cell's atoms again at its volume, to 0.003 eV/Å, and found its force constants by perturbation theory, at 300 eV and Γ. They were interpolated to 4×4×4 wavevectors. The long-ranged forces of the Born charges are left out in this cell, where the filled and empty levels at that k-point, which may be a defect's, lie within 0.5 eV, and the levels there are smeared by 0.05 eV. A mode's diffusivity sums its couplings to the others by the heat flux, and we gave that sum's delta function a Gaussian's standard deviation of 0.45 meV, which is four spacings of the lower half of the modes. The modes have Bose–Einstein statistics, and the structure is frozen at every temperature. Anharmonicity, the long free paths of sound waves, any electrons' heat and a film's interfaces are left out.", "known_error": "It usually reads low, and it failed its check on changes. For about 35 chalcogenide glasses and films at room temperature, it gave a median of about 0.75 of the measured value, and 0.6 to 1.15 for eight in ten. Most bulk selenides read about 0.7, as did Ge₂Sb₂Te₅, the best-measured film, while one laboratory's films and two Te-rich glasses mostly read high. It followed the changes among bulk Ge–Ga–Se glasses, but among like tellurides it did worse than assuming none. Other temperatures are unchecked, and many such glasses soften or crystallise below 600 K.", "at_300_k_w_per_m_k": 0.179, "along_x_y_and_z_at_300_k_w_per_m_k": [0.182, 0.187, 0.167], "by_temperature_w_per_m_k": {"100 K": 0.158, "150 K": 0.17, "200 K": 0.175, "250 K": 0.177, "300 K": 0.179, "400 K": 0.18, "500 K": 0.181, "600 K": 0.181}}, "run_times": ["r²SCAN+rVV10 relaxation, perturbation theory and Allen–Feldman sums in our DFT code (103 atoms): 761 s on 16 vCPUs (AMD EPYC)."]}